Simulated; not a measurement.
{"formula": "Y2Pt4AgGa3", "space_group": "P-4m2", "property": "optical response and colour of a metal", "method": {"name": "r²SCAN", "program": "dft", "known_error": "In our tests on 21 metals, its reflectance near 633 nm missed the measured one by 4 percentage points in the median, but by 19 to 28 in copper, TiN and AuAl₂, and in an earlier test by 38 in VN."}, "notes": ["The spectrum is that of independent particles, without local fields or spin–orbit coupling. The free electrons' damping isn't calculated, but taken as 0.1 eV. The transitions between bands are smeared by 0.1 eV, and their lifetimes, which would smooth peaks and dips, are left out.", "A reflectance is a flat surface's at normal incidence, and the colour is that of its mirror reflection in daylight. They and ε are means over polarisations. The film is free-standing and has that mean ε, and the sunlight is AM1.5G. The sphere is far smaller than the wavelength, and a value for a range is a mean over photon energy. The dip is the lowest clear local minimum from 390 to 750 nm, and its place is only rough.", "The lowest plasmon is taken as the first energy at which ε₁ rises through zero with an ε₂ under 2, or under 5 if that zero is sharp. The strongest peak of energy loss can lie far higher. Over 8 eV ε₁ often grazes zero, so the plasmon can be many eV wide, and another zero could have counted. Its energy hasn't been tested against measurement."], "values": {"unscreened_plasma_energy_of_free_electrons_eV": 4.23, "least_unscreened_plasma_energy_over_polarisations_eV": 3.95, "polarisation_of_plasmon_and_onset": "none, as they are those of the mean ε", "lowest_plasmon_eV": 13.54, "interband_onset_eV": null, "reflectance_percent": {"450 nm": 40, "550 nm": 52, "633 nm": 59, "650 nm": 59}, "permittivity_at_633_nm": {"ε1": -6.0, "ε2": 13}, "dip_in_reflectance": {"wavelength_nm": 420, "reflectance_percent": 38}, "interband_ε2": {"0.5 eV": 99, "0.75 eV": 51, "1 eV": 36, "1.25 eV": 26, "1.5 eV": 22, "2 eV": 12, "3 eV": 8.7, "5 eV": 6.8}, "plasmonic_quality_−ε1/ε2_at_633_nm": 0.47, "colour_CIELAB": {"L*": 77, "a*": 3, "b*": 13, "C*": 13}, "sunlight_absorbed_by_an_opaque_piece_percent": 38, "daylight_through_a_10_nm_film_percent": 38, "width_of_hyperbolic_range_eV": 0.0, "absorption_of_a_small_sphere_in_water_um2_per_um3": {"400 to 700 nm": 23, "700 to 1350 nm": 5.2}, "mean_interband_ε2_from_800_to_2500_nm": 41}, "structure": {"cell": {"a": 4.022, "c": 11.495}, "sites": [["Y", "2g", 0, 0.5, 0.2505], ["Pt", "1a", 0, 0, 0], ["Pt", "1b", 0.5, 0.5, 0], ["Pt", "2g", 0, 0.5, 0.6589], ["Ag", "1c", 0.5, 0.5, 0.5], ["Ga", "1d", 0, 0, 0.5], ["Ga", "2g", 0, 0.5, 0.8706]], "relaxed_in": "r²SCAN", "starting_structure": "a calculated one from the Alexandria database"}, "ground_state": {"method": "r²SCAN", "program": "dft", "energy_above_hull_meV_per_atom": 73, "magnetic_order": "none"}, "notes_on_the_results": {"notes": ["The free electrons' plasma energy is 4.23 eV (4.4 across c and 4.0 along c). The mean ε₁ first rises through zero at 2.74 eV, but with an ε₂ of 9.0 that is too damped to count as a plasmon. The lowest zero that is sharp, or has little loss, is the plasmon at 13.54 eV.", "Up to 8 eV, the mean ε₂ of the transitions between bands has a local peak of 11 at 3.5 eV. It is already over 1 at 0.3 eV, the lowest energy that is looked at, so no onset is given. A clear window, in which it stays under 1 just above the plasmon, is looked for only where the plasmon lies under 5 eV.", "At 633 nm, depending on the polarisation, it reflects 56% across c and 63% along c, a contrast of 7 points.", "The absorption of a small sphere of it in water has no strong, clear peak between 0.5 and 5 eV, but rises to 71 μm² per μm³ by 5 eV. The sphere's plasmon needs ε₁ near −3.5 and a small ε₂.", "From 2.52 eV to 3.02 eV, ε₁ is negative for one polarisation and positive for another, and that is the widest of several such stretches. But to count as hyperbolic it has to be larger in size than ε₂ in both, and no such range is 0.05 eV wide. Within that stretch it comes nearest at 2.59 eV, where ε is −1.6 + 11i across c and 0.94 + 6.0i along c."]}, "run_times": {"this_property": ["r²SCAN single point with independent-particle optics (10 atoms, 324 k-points, 162-point k-mesh for the optics, 165 bands, k·p interpolation between the k-points): 1.8 min on 4 vCPUs (Intel Xeon)."]}}